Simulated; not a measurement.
{"formula": "Na2ZnSn2S6", "space_group": "Fdd2", "property": "relaxed structure and ground state", "method": {"name": "r²SCAN+rVV10", "program": "dft", "spin_orbit_shift_from": {"band gap": "r²SCAN+rVV10+SOC", "formation energy": "r²SCAN+rVV10+SOC"}, "in_general": "The crystal is relaxed with density functional theory in a plane-wave PAW code, using r²SCAN+rVV10, with spin. That is r²SCAN, a meta-GGA functional, with the nonlocal rVV10 term for dispersion forces. DFT starts from a learned potential's guess (PET-MAD or PET-OMat) where that lies near the starting structure, and from the starting structure too where the guess goes far. A few collinear magnetic orders are tried wherever a moment survives, and the relaxation keeps the starting symmetry unless such an order lowers it. All this is at 0 K, for perfectly ordered crystals, without zero-point energy, spin–orbit coupling or a Hubbard U."}, "values": {"volume_Å3_per_atom": 25.1, "density_g_per_cm3": 3.26, "formation_energy_eV_per_atom": -0.849, "cohesive_energy_eV_per_atom": 3.52, "band_gap_eV": 2.18, "least_direct_gap_eV": 2.18, "formation_energy_with_spin_orbit_eV_per_atom": -0.846, "band_gap_with_spin_orbit_eV": 2.18, "magnetic_order": "none"}, "structure": {"cell": {"a": 13.008, "b": 23.448, "c": 7.241}, "sites": [["Na", "16b", 0.0785, 0.2005, 0], ["Zn", "8a", 0, 0, 0.2376], ["Sn", "16b", 0.1225, 0.1111, 0.5143], ["S", "16b", 0.0372, 0.4208, 0.5545], ["S", "16b", 0.0547, 0.3629, 0.0762], ["S", "16b", 0.1044, 0.2648, 0.6724]], "relaxed_in": "r²SCAN+rVV10", "starting_structure": "a measured one from the Crystallography Open Database", "before_relaxation": {"space_group": "Fdd2", "cell": {"a": 12.951, "b": 23.58, "c": 7.285}, "sites": [["Na", "16b", 0.0803, 0.2028, 0], ["Zn", "8a", 0, 0, 0.2381], ["Sn", "16b", 0.1234, 0.1115, 0.511], ["S", "16b", 0.0374, 0.4209, 0.5546], ["S", "16b", 0.0545, 0.364, 0.0696], ["S", "16b", 0.1035, 0.266, 0.6728]]}}, "measured": ["Measured at an unlisted temperature: a = 12.951 Å, b = 23.580 Å and c = 7.285 Å (Yohannan and Vidyasagar, Journal of Solid State Chemistry, 2016; COD 1561496). The relaxed volume is 0.7% smaller. In the measured cell, the relaxed fractional coordinates put every atom within 0.06 Å of its measured place."], "notes_on_the_results": {"notes": ["Relaxed Na₂ZnSn₂S₆: space group Fdd2, 22 atoms in the primitive cell, 25.10 Å³ per atom, 3.26 g/cm³", "Neighbours: Na has 5 S at 2.81 to 3.24 Å [2 more S at 3.82 to 3.86 Å]. Zn has 4 S (2 at 2.33 and 2 at 2.34 Å) [ZnS₄ tetrahedron]. Sn has 4 S at 2.37 to 2.45 Å [SnS₄ tetrahedron, angles 101 to 116°]. S1 has 1 Zn at 2.33 Å, 1 Sn at 2.38 Å (Zn–S–Sn 102°) and 2 Na at 2.90 and 3.24 Å. S2 has 2 Sn at 2.43 and 2.45 Å (102° apart) and 1 Na at 2.85 Å. S3 has 1 Zn at 2.34 Å, 1 Sn at 2.37 Å (Zn–S–Sn 102°) and 2 Na at 2.81 and 2.83 Å. The shortest Na–Sn distance is 3.60 Å, Zn–Sn 3.65 Å and Sn–Sn 3.78 Å.", "Formation energy: −0.849 eV per atom, from bcc Na (space group Im-3m), hcp Zn (space group P6_3/mmc), grey Sn (space group Fd-3m) and orthorhombic S₈ (space group Fddd).", "Magnetism: no moments survive from a start with parallel spins.", "Band gap (r²SCAN+rVV10): 2.18 eV, direct, at Γ.", "Band gap in r²SCAN+rVV10, with spin–orbit coupling: 2.18 eV, against 2.18 eV without it. With it the gap is direct, or nearly so.", "In r²SCAN+rVV10 the coupling raises the formation energy by 0.003 eV per atom, to −0.846."]}, "run_times": {"this_calculation": ["r²SCAN+rVV10 single point, 2 runs (22 atoms): 10 s (12 k-points) and 35 s (20 k-points, spin-polarised) on 4 vCPUs (AMD EPYC).", "r²SCAN+rVV10 single point (22 atoms, 75 k-points): 9 s on 16 vCPUs (AMD EPYC).", "r²SCAN+rVV10 relaxation (22 atoms, 20 k-points, 6 steps): 12 s on 16 vCPUs (AMD EPYC).", "r²SCAN+rVV10 single point with band energies, 2 runs (22 atoms, 20 k-points): 8 s (bands at 8 k-points) and 13 s (bands at 27 k-points) on 16 vCPUs (AMD EPYC).", "r²SCAN+rVV10 single point with band energies (22 atoms, 20 k-points, bands at 7 k-points): 17 s on 4 vCPUs (AMD EPYC).", "r²SCAN+rVV10+SOC single point with band energies (22 atoms, 12 k-points, bands at 8 k-points): 18 s on 16 vCPUs (AMD EPYC).", "Together these used 20 vCPU-minutes."]}}